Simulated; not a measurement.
{"formula": "Ti6PtSn", "space_group": "Pm-3", "property": "phonon-limited electrical resistivity", "method": {"name": "An attempt at harmonic phonons and their coupling to each spin's electrons by linear response in PBEsol, without spin–orbit coupling", "program": "dft", "known_error": "It leaves out magnons and disorder of the spins, and in our tests it gave 0.24 to 0.79 times the measured resistivities of seven magnets that are ordered at 300 K, and Fe's current a polarisation of 21%, against 77% measured in a film (arXiv:2412.20531)."}, "notes": ["It's in PBEsol since we don't run r²SCAN's linear response on magnets."], "caution": "The crystal's structure or ground state is in some doubt; see the notes after the results.", "structure": {"cell": {"a": 5.119}, "sites": [["Ti", "6f", 0.2396, 0, 0.5], ["Pt", "1a", 0, 0, 0], ["Sn", "1b", 0.5, 0.5, 0.5]], "relaxed_in": "r²SCAN", "starting_structure": "a calculated one from the Open Quantum Materials Database"}, "values": {"resistivity_300K_microohm_cm": null}, "ground_state": {"method": "r²SCAN", "program": "dft", "energy_above_hull_meV_per_atom": 24, "magnetic_order": "ferromagnetic", "kind_of_order_is_decided_in_this_method": false}, "notes_on_the_results": {"notes": ["No value is given. PBEsol loses its moments, so the response would be of another state than the ground state's. Either state may be the real one.", "The remaining notes are on the crystal's structure and ground state.", "The magnetic order is undecided, since the lowest states are too close to rank with confidence. DFT often gives a metal weak moments that the real one lacks, so this one's may not be real."]}, "run_times": {"this_property": ["PBEsol single point, 3 runs (8 atoms): from 10 s (686 k-points) to 18 s (686 k-points, spin-polarised) on 4 vCPUs, summing to 40 s.", "PBEsol relaxation (8 atoms, 250 k-points, 5 steps): 15 s on 4 vCPUs (Intel Xeon).", "Together these used 3.7 vCPU-minutes."]}}